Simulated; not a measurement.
{"formula": "LiGa(NH2)4", "space_group": "P2_1", "property": "electronic permittivity and Born charges", "method": {"name": "HSE06 perturbation theory, with the ions held, on the structure from r²SCAN+rVV10", "program": "dft", "known_error": "In our tests of HSE06 on 19 crystals without moments, the electronic permittivity was typically 2% from the measured one, and at worst 35% too low, but no tested crystal was molecular or hydrogen-bonded."}, "notes": ["The indices and the reflectance, at normal incidence, hold well below the gap and above the vibrations, and the polarisability is by Clausius and Mossotti's relation. A single permittivity is a mean over directions, and the single index and the reflectance follow from the mean electronic permittivity. The principal indices are listed lowest first, and the birefringence is their spread.", "Tensors have x along a and y in the plane of a and b, and a Born tensor is that of the atom at its site's listed position, with a row for each direction of the field. An element's sites are numbered in the structure's order.", "The structure's stability wasn't tested in HSE06.", "The remaining notes are on the crystal's structure and ground state.", "The gap in r²SCAN+rVV10 is typically 20 to 30% too narrow, by our tests."], "caution": "Some of these results are doubtful; see the notes after them.", "values": {"electronic_permittivity": 2.59, "refractive_index": 1.61, "principal_refractive_indices": [1.592, 1.616, 1.619], "birefringence": 0.027, "reflectance_below_the_gap": 0.054, "electronic_polarisability_Å3_per_formula_unit": 9.79, "electronic_permittivity_tensor": [[2.59, 0, 0.04], [0, 2.61, 0], [0.04, 0, 2.56]], "born_charges_e": [{"site": "Li", "mean": 0.95, "tensor": [[0.99, -0.04, 0.02], [0.07, 0.96, 0.1], [0.04, 0.08, 0.88]]}, {"site": "Ga", "mean": 2.25, "tensor": [[2.2, -0.02, -0.08], [-0.03, 2.24, -0.05], [-0.05, -0.06, 2.32]]}, {"site": "N1", "mean": -1.16, "tensor": [[-1.24, 0.19, -0.03], [0.3, -1.2, -0.05], [0, -0.05, -1.03]]}, {"site": "N2", "mean": -1.21, "tensor": [[-1.2, -0.29, 0.02], [-0.37, -1.37, -0.02], [0.06, 0.02, -1.06]]}, {"site": "N3", "mean": -1.21, "tensor": [[-0.96, -0.04, -0.11], [-0.06, -1.18, -0.15], [-0.15, -0.16, -1.48]]}, {"site": "N4", "mean": -1.18, "tensor": [[-1.55, 0.14, 0.03], [0.2, -1.08, -0.01], [-0.04, -0.05, -0.91]]}, {"site": "H1", "mean": 0.22, "tensor": [[0.23, 0.01, 0.16], [0.04, 0.22, 0.04], [0.1, 0.05, 0.21]]}, {"site": "H2", "mean": 0.24, "tensor": [[0.34, 0.03, -0.02], [0.01, 0.24, 0.12], [0.01, 0.09, 0.15]]}, {"site": "H3", "mean": 0.19, "tensor": [[0.3, 0.03, 0.03], [0, 0.22, -0.02], [0.04, -0.08, 0.06]]}, {"site": "H4", "mean": 0.21, "tensor": [[0.24, -0.06, -0.06], [-0.13, 0.13, -0.02], [-0.02, 0.01, 0.24]]}, {"site": "H5", "mean": 0.2, "tensor": [[0.24, -0.07, -0.04], [-0.05, 0.31, -0.03], [-0.08, -0.05, 0.05]]}, {"site": "H6", "mean": 0.17, "tensor": [[0.21, -0.12, 0.02], [-0.09, 0.04, -0.08], [0.02, -0.04, 0.26]]}, {"site": "H7", "mean": 0.16, "tensor": [[0.12, 0.07, -0.07], [0.07, 0.17, 0.14], [-0.04, 0.11, 0.19]]}, {"site": "H8", "mean": 0.16, "tensor": [[0.05, -0.04, 0.13], [-0.03, 0.3, 0.09], [0.12, 0.12, 0.14]]}]}, "structure": {"cell": {"a": 5.834, "b": 7.285, "c": 5.741, "beta": 103.85}, "sites": [["Li", "2a", 0.1173, 0, 0.3934], ["Ga", "2a", 0.3777, 0.2773, 0.65], ["N", "2a", 0.2382, 0.4879, 0.7594], ["N", "2a", 0.2409, 0.0613, 0.7626], ["N", "2a", 0.2459, 0.2539, 0.3113], ["N", "2a", 0.2841, 0.7793, 0.2825], ["H", "2a", 0.158, 0.0986, 0.8925], ["H", "2a", 0.113, 0.3463, 0.2558], ["H", "2a", 0.2484, 0.4864, 0.9386], ["H", "2a", 0.2206, 0.6612, 0.3386], ["H", "2a", 0.2147, 0.7814, 0.1019], ["H", "2a", 0.3191, 0.6066, 0.7314], ["H", "2a", 0.3726, -0.0228, 0.8502], ["H", "2a", 0.359, 0.2694, 0.2037]], "relaxed_in": "r²SCAN+rVV10", "starting_structure": "a calculated one from the Materials Project"}, "ground_state": {"method": "r²SCAN+rVV10", "program": "dft", "energy_above_hull_meV_per_atom": 6, "magnetic_order": "none"}, "notes_on_the_results": {"notes": ["Those differ slightly, which adds to the error of any difference between the runs, and can by itself fail a check.", "The field's k-mesh was a little too coarse. So HSE06's response is corrected by two thirds of the change that r²SCAN shows from that mesh to a converged one, since HSE06's electronic permittivity changed by about that share in our tests. Uncorrected, the mean electronic permittivity is 2.58.", "Light that passes straight through the layers has indices of 1.610 and 1.616, which differ by 0.005.", "The remaining notes are on the crystal's structure and ground state.", "The crystal lies 6 meV per atom above another structure of this formula, one from the Materials Project in space group P2_1/c."]}, "run_times": {"this_property": ["HSE06 single point (28 atoms, 12 k-points): 13 s on 16 vCPUs (AMD EPYC).", "HSE06 DFPT permittivity and Born charges with their ground state (28 atoms, 12 k-points): 5.4 min on 16 vCPUs (AMD EPYC).", "r²SCAN DFPT permittivity and Born charges with their ground state (28 atoms, 12 k-points): 24 s on 16 vCPUs (AMD EPYC).", "r²SCAN DFPT permittivity and Born charges with their ground state (28 atoms, 40 k-points, further k-points of its own for the field's response): 22 s on 16 vCPUs (AMD EPYC).", "Together these used 1.7 vCPU-hours."]}}